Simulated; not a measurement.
{"reaction": "WEtF5 → WF5 + Et", "what": "Loss of Et from ethylpentafluorotungsten as a radical, in the gas", "ligands": {"Et": "ethyl"}, "about": "Each species is calculated as one uncharged molecule in vacuum, in its lowest form found, whatever its form in a real solid, liquid or vapour. Molecules are chosen to fill series, and some have never been made.", "series": ["Loss of X from WF5X as a radical, in the gas", "Loss of Et from WEtZ5 as a radical, in the gas"], "method": {"program": "The DFT code, in Gaussian basis sets, with all electrons and scalar relativity (X2C).", "structures": "Shapes, conformers and spins were searched with the learned potential OrbMol-v2. The lowest few of each spin were then relaxed in PBE0-D3(BJ), which also gave the harmonic vibrations. That used x2c-TZVPPall on C and H, and the energies' basis on other atoms.", "energies": "Single points on those structures, each with a search for lower electronic states, in x2c-TZVPPall (quadruple zeta from K on) with added diffuse functions, and with no counterpoise correction. Open shells are unrestricted, and so is a singlet where that lowers it. Each species has the spin that is lowest in ωB97M-V, which is the main method. ωB97M(2) is a double hybrid. Its second-order term can fail badly for a partly filled d shell, above all in the first row.", "CCSD(T)": "On restricted Hartree–Fock orbitals, in x2c-TZVPPall, plus MP2's change on going to x2c-QZVPPall with added diffuse functions. Hf to Hg instead have cc-pwCVTZ-PP and cc-pwCVQZ-PP, with core potentials. The valence is correlated, with any shells just under it, and the rest is frozen. It isn't extrapolated to a complete basis.", "thermal_terms": "An ideal gas at 1 bar, of rigid rotors with PBE0-D3(BJ)'s unscaled harmonic vibrations. The entropy of modes under about 100 cm⁻¹ is damped by Grimme's formula. Only one conformer counts, so entropies and free energies of floppy molecules are rough. All the methods share these terms, and the spin–orbit shift.", "charges_and_bond_orders": "Intrinsic charges and spin populations come from the DFT code's own form of intrinsic atomic orbitals, and bond orders are Wiberg–Mayer indices in similar orbitals.", "spin_orbit_coupling": "Its shift is that of self-consistent two-component PBE0, in a triple-zeta basis with spin–orbit core potentials on heavy atoms. A light degenerate radical has its first-order lowering instead, and a free F, Cl or Br atom has its hydride's shift plus that lowering (an atom's from the DFT code's built-in PBE atom)."}, "check_against_measurements": "On 30 measured transition metals' bond enthalpies (nearly all to F, Cl or methyl, and none of them to Zr or Hf), ωB97M-V is off by a mean of 18 kJ/mol (4.8%), and passes the marks that were set beforehand. Its changes between like molecules are 23% off, and 47 of the 49 clear ones have the right sign. The other methods' mean errors are PBE0-D3(BJ) 3.7%, r²SCAN-D4 6.2%, ωB97M(2) 5.3%, CCSD(T) 3.8% on 25. CCSD(T)'s leaves out 1 case with a free Cu atom or opposed spins, withheld by a rule made after this check showed that such values can be far off.", "check_of_the_search": "Of 139 random reactions that were searched again, with 2.5 times the effort and other random starts, 0 of 263 species and 2 of 32 saddles came out over 4 kJ/mol lower. The largest fall in a barrier was 41 kJ/mol (13%). The reaction enthalpies moved by a mean of 0.1 kJ/mol (0.04%). That leaves out 1 whose repeat hadn't ended.", "products_less_reactants": {"enthalpy_at_298_K_kJ_per_mol": {"ωB97M-V": 183.2, "PBE0-D3(BJ)": 188.3, "r²SCAN-D4": 203.0, "ωB97M(2)": 199.5, "CCSD(T)": 194.8}, "agreement": "The 5 values agree on its sign. They span 20 kJ/mol, or 11% of ωB97M-V's.", "its_parts_kJ_per_mol": {"ωB97M-V electronic energy": 202.5, "spin–orbit shift": -6.5, "PBE0-D3(BJ) zero-point energy": -18.0, "heating to 298 K": 5.3}, "PBE0-D3(BJ)_entropy_at_298_K_J_per_mol_K": 204, "ωB97M-V_Gibbs_energy_at_1_bar_kJ_per_mol": {"298 K": 123, "500 K": 81, "700 K": 41}, "D3(BJ)_dispersion's_part_of_PBE0's_value_kJ_per_mol": 11.9}, "the_broken_bond_in_PBE0-D3(BJ)": {"ligand": "Et", "distances_Å": {"W–C": 2.104}, "bond_order": 0.9, "relaxed_force_constant_N_per_m": 218, "ligand's_intrinsic_charge_e": -0.13, "ligand's_Bader_charge_e": -0.17, "electronic_energy_to_part_the_unrelaxed_fragments_kJ_per_mol": 294, "their_relaxation_afterwards_kJ_per_mol": {"the rest": -60, "the ligand": -26}}, "ceilings_on_the_rate": {"method": "A rough ceiling, as no path was searched: the equilibrium constant, times the rate at which the two products would rejoin if every collision of hard spheres 5 Å across did so, and at most kT/h. A barrier to rejoining, a change of spin or the need to line up makes the real rate lower, perhaps by powers of ten. It's the forward rate alone, in the high-pressure limit, so a small molecule at a reactor's pressure can be far slower, and a surface far faster. The rates aren't checked against measurements, and an error of 10 kJ/mol changes one 8-fold at 300 °C. The methods share their entropies, whose error can be tenfold too, and isn't in the spread.", "200 °C": {"log10_of_the_rate_per_s": {"ωB97M-V": 0.3, "PBE0-D3(BJ)": -0.3, "r²SCAN-D4": -1.9, "ωB97M(2)": -1.5, "CCSD(T)": -1.0}, "spread_across_methods_in_powers_of_ten": 2.2, "in_ωB97M-V": {"set_by": "the products' parting", "ΔH_kJ_per_mol": 183, "log10_of_the_prefactor_of_exp(−ΔH/RT)_per_s": 20.5}}, "300 °C": {"log10_of_the_rate_per_s": {"ωB97M-V": 3.8, "PBE0-D3(BJ)": 3.3, "r²SCAN-D4": 2.0, "ωB97M(2)": 2.3, "CCSD(T)": 2.7}, "spread_across_methods_in_powers_of_ten": 1.8, "in_ωB97M-V": {"set_by": "the products' parting", "ΔH_kJ_per_mol": 182, "log10_of_the_prefactor_of_exp(−ΔH/RT)_per_s": 20.4}}, "400 °C": {"log10_of_the_rate_per_s": {"ωB97M-V": 6.2, "PBE0-D3(BJ)": 5.8, "r²SCAN-D4": 4.7, "ωB97M(2)": 4.9, "CCSD(T)": 5.3}, "spread_across_methods_in_powers_of_ten": 1.5, "in_ωB97M-V": {"set_by": "the products' parting", "ΔH_kJ_per_mol": 181, "log10_of_the_prefactor_of_exp(−ΔH/RT)_per_s": 20.3}}}, "species": [{"species": "WEtF5", "name": "ethylpentafluorotungsten", "formula": "C2H5F5W", "spin": "singlet", "starts_relaxed": {"by the learned potential": 24, "by DFT, until clearly higher": 1}, "in_PBE0-D3(BJ)": {"bonds_to_the_centre": [{"ligand": "Et", "count": 1, "distances_Å": {"W–C": 2.104}, "bond_order": 0.9, "relaxed_force_constant_N_per_m": 218, "ligand's_intrinsic_charge_e": -0.13}, {"ligand": "F", "count": 3, "distances_Å": {"W–F": 1.856}, "bond_order": 0.78, "relaxed_force_constant_N_per_m": 406, "ligand's_intrinsic_charge_e": -0.45}, {"ligand": "F", "count": 2, "distances_Å": {"W–F": 1.842}, "bond_order": 0.79, "relaxed_force_constant_N_per_m": 455, "ligand's_intrinsic_charge_e": -0.44}], "angles_degrees": {"C–W–F": [80, 97, 98, 149], "F–W–F": [81, 82, 85, 106, 109, 165, 166]}, "centre's_charge_e": {"intrinsic": 2.32, "Bader": 3.24}, "dipole_moment_D": 2.45, "highest_filled_level_eV": -8.97, "orbital_gap_eV": 5.06, "zero_point_energy_kJ_per_mol": 201.8, "entropy_at_298_K_J_per_mol_K": 425, "strongest_harmonic_infrared_bands_[cm⁻¹,km/mol]": [[259, 23], [631, 133], [684, 215], [700, 235], [737, 53]], "atoms_Å": "W 0.000 0.000 0.000; C 0.371 -3.056 -0.609; C -0.636 -1.989 -0.260; H 0.865 -2.830 -1.555; H 1.132 -3.141 0.168; H -0.116 -4.028 -0.708; H -1.135 -2.193 0.695; H -1.402 -1.879 -1.038; F 0.656 -0.319 -1.706; F 1.382 1.231 0.010; F -1.048 0.395 1.463; F 1.104 -0.844 1.229; F -1.400 0.823 -0.871"}}, {"species": "WF5", "name": "tungsten pentafluoride", "formula": "F5W", "spin": "doublet", "⟨S²⟩_in_ωB97M-V": 0.752, "starts_relaxed": {"by the learned potential": 16, "by DFT, until clearly higher": 5}, "in_PBE0-D3(BJ)": {"bonds_to_the_centre": [{"ligand": "F", "count": 2, "distances_Å": {"W–F": 1.826}, "bond_order": 0.88, "relaxed_force_constant_N_per_m": 272, "ligand's_intrinsic_charge_e": -0.42}, {"ligand": "F", "count": 2, "distances_Å": {"W–F": 1.882}, "bond_order": 0.73, "relaxed_force_constant_N_per_m": 450, "ligand's_intrinsic_charge_e": -0.5}, {"ligand": "F", "count": 1, "distances_Å": {"W–F": 1.805}, "bond_order": 0.89, "relaxed_force_constant_N_per_m": 545, "ligand's_intrinsic_charge_e": -0.4}], "angles_degrees": {"F–W–F": [90, 109, 125, 126, 179]}, "centre's_charge_e": {"intrinsic": 2.25, "Bader": 3.08}, "centre's_intrinsic_spin_population": 0.84, "dipole_moment_D": 0.73, "highest_filled_level_eV": -6.92, "orbital_gap_eV": 3.11, "zero_point_energy_kJ_per_mol": 27.9, "entropy_at_298_K_J_per_mol_K": 373, "strongest_harmonic_infrared_bands_[cm⁻¹,km/mol]": [[194, 22], [647, 177], [663, 285], [748, 157], [760, 21]], "atoms_Å": "W 0.000 0.000 0.000; F -0.777 -0.632 -1.526; F -0.736 -1.440 0.963; F 1.660 -0.736 0.181; F 0.746 1.425 -0.978; F -0.762 1.170 1.144"}}, {"species": "Et", "name": "ethyl radical", "formula": "C2H5", "smiles": "[CH2]C", "spin": "doublet", "⟨S²⟩_in_ωB97M-V": 0.753}], "run_times": ["search over shapes, conformers and spins, with the learned potential OrbMol-v2, 3 runs (6 to 13 atoms): 14 to 84 s each on 4 vCPUs (AMD EPYC, Intel Xeon).", "PBE0-D3(BJ) relaxations and vibrations, in the DFT code (13 atoms): 264 s on 8 vCPUs (AMD EPYC).", "single points in four functionals, with PBE0's charges and bond orders, in the DFT code (13 atoms): 141 s on 8 vCPUs (AMD EPYC).", "PBE0-D3(BJ) relaxations and vibrations, in the DFT code, 2 runs (6 to 7 atoms): 20 to 1,628 s each on 4 vCPUs (AMD EPYC).", "single points in four functionals, with PBE0's charges and bond orders, in the DFT code, 2 runs (6 to 7 atoms): 19 to 118 s each on 4 vCPUs (AMD EPYC).", "PBE0 single points without and with spin–orbit coupling, in the DFT code, 3 runs (6 to 13 atoms): 6 to 35 s each on 4 vCPUs (AMD EPYC).", "CCSD(T) in a triple-zeta basis, and MP2 in a quadruple-zeta one, in the DFT code, 2 runs (6 to 13 atoms): 285 to 407 s each on 16 vCPUs (AMD EPYC).", "CCSD(T) in a triple-zeta basis, and MP2 in a quadruple-zeta one, in the DFT code (7 atoms): 9 s on 4 vCPUs (AMD EPYC).", "PBE0-D3(BJ) single points of the two unrelaxed fragments, in the DFT code (6 atoms): 25 s on 4 vCPUs (AMD EPYC)."]}